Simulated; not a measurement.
{"formula": "TlMoOI4", "space_group": "C2", "property": "magnetic ground state among collinear orders", "method": {"name": "r²SCAN+U+rVV10 (U = 2.7 eV on Mo)", "program": "dft", "known_error": "On oxides and halides with a U in our tests, it told rightly whether a magnet has a net moment or is an antiferromagnet in 158 of 184, missed measured ordered moments by 0.3 μB on average, and gave an order to 10 of 11 that really have none. Its competing phases and elements may have used any of our builds. Put on one zero, their energies agreed within 0.13 meV per atom in nine of ten, but about one magnetic run in fifty ended in another state."}, "notes": ["The moments are spins alone, and a site's is that within a sphere whose radius is about 0.4 of its atom's shortest bond. That holds only a third to three quarters of a 4d or 5d ion's spin.", "The values with spin–orbit coupling rest on a further run, with no atom moved and the spins started along c. All the others leave it out.", "A U can give moments to a compound with one d electron that really has none, as it does the metal SrVO₃, and VO₂, whose ions really pair."], "caution": "Some of these results are doubtful; see the notes after them.", "structure": {"cell": {"a": 14.354, "b": 3.998, "c": 8.214, "beta": 107.22}, "sites": [["Tl", "2a", 0, 0, 0], ["Mo", "2b", 0, 0.4124, 0.5], ["O", "2b", 0, 0.9816, 0.5], ["I", "4c", 0.1384, 0.5031, 0.3347], ["I", "4c", 0.1451, 0.4977, 0.8052]], "relaxed_in": "r²SCAN+U+rVV10 (U = 2.7 eV on Mo)", "starting_structure": "a calculated one from the Open Quantum Materials Database"}, "values": {"magnetic_order": "antiferromagnetic", "kind_of_order_is_decided_in_this_method": true, "net_moment_μB_per_formula_unit": 0.0, "site_moments_μB": {"Mo": [0.48, -0.48], "O": [0.11, -0.11]}, "with_spin_orbit": {"sizes_of_spin_moments_μB": {"Mo": 0.49}}, "without_it_on_the_same_k_points": {"sizes_of_spin_moments_μB": {"Mo": 0.48}}, "list_of_orders": [{"order": "the ground state's order (spins opposed in none of the Mo–Mo pairs at 4.00 Å, none at 7.45 Å and all at 8.21 Å)", "energy_meV_per_magnetic_atom": -1.0}, {"order": "spins opposed in none of the Mo–Mo pairs at 4.00 Å, none at 7.45 Å and half at 8.21 Å", "energy_meV_per_magnetic_atom": -0.5}, {"order": "parallel spins", "energy_meV_per_magnetic_atom": 0}, {"order": "spins opposed in none of the Mo–Mo pairs at 4.00 Å, all at 7.45 Å and all at 8.21 Å", "energy_meV_per_magnetic_atom": 0.5}, {"order": "spins opposed in all of the Mo–Mo pairs at 4.00 Å, half at 7.45 Å and none at 8.21 Å", "energy_meV_per_magnetic_atom": 2.7}]}, "ground_state": {"method": "r²SCAN+U+rVV10", "program": "dft", "energy_above_hull_meV_per_atom": 105}, "notes_on_the_results": {"notes": ["By their coarse meshes of k-points, the list's energies can be several meV off.", "Spins are parallel out to 8.00 Å, and opposed in all of the Mo–Mo pairs at 8.21 Å and in all at 9.13 Å. The spins form alternating (001) layers, 7.8 Å apart. The pairs that O bridges at over 140° are Mo–O–Mo at 4.00 Å (180°), all parallel.", "This is the lowest state found from nine collinear starts. The list's distances and energies, per Mo, are from rougher runs with fewer k-points, on the structure relaxed from parallel spins. With the two compared states relaxed and with the full k-points, this state lies 1.1 meV per Mo below parallel spins. The list leaves out further states, from +1.5 up.", "The electrons with a U may settle in several states, and this is the lowest that a search found in this cell.", "The gap in r²SCAN+U+rVV10 may be too narrow, but a U on Mo or W can also open a gap in a crystal that is really a metal."]}}